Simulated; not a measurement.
{"formula": "Pd3Pt2Sb", "space_group": "Cmmm", "property": "Mössbauer parameters", "of": {"nucleus": "121Sb"}, "method": {"name": "r²SCAN", "program": "dft", "known_error": "In our tests its isomer shifts missed 16 measured ones by 0.5 mm/s on average, and its quadrupole couplings missed 83 measured ones of various elements, three of them Sb's, by 10% in the median."}, "notes": ["The parameters are for atoms at rest. Velocities are for the γ ray of 37.13 keV. The coupling is eQVzz, for the ground level's tabulated quadrupole moment Q of −543 mb (Stone, IAEA, INDC(NDS)-0833, 2021).", "The isomer shift is against InSb, from the density at the nucleus by a straight line that is fitted to the measured shifts of 16 sites. In our tests that line put InSb itself at +0.47 mm/s, and not at zero. How well it ranks similar crystals hasn't been tested.", "Spin–orbit coupling is left out, which can move the gradients at and beside Pt and Sb. In our tests it moved some heavy elements' by next to nothing, and Bi's in Bi₂Se₃ by over half."], "structure": {"cell": {"a": 4.101, "b": 11.552, "c": 4.007}, "sites": [["Pd", "2a", 0, 0, 0], ["Pd", "4j", 0, 0.1659, 0.5], ["Pt", "4i", 0, 0.3335, 0], ["Sb", "2c", 0.5, 0, 0.5]], "relaxed_in": "r²SCAN", "starting_structure": "a calculated one from the Alexandria database"}, "values": {"sites": {"Sb": {"isomer_shift_mm_per_s": 1.47, "quadrupole_coupling_mm_per_s": -1.82, "Vzz_1e21_V_per_m2": 4.16, "asymmetry": 0.51, "Vzz_axis": "along a"}}}, "ground_state": {"method": "r²SCAN", "program": "dft", "energy_above_hull_meV_per_atom": 28, "magnetic_order": "none"}, "notes_on_the_results": {"notes": ["By Löwdin's projections, Sb's valence shell holds 1.58 s and 3.11 p electrons, of which the p orbital along the axis of Vzz holds 1.01 electrons, and the two across it 1.05 each on average. These counts move charge from anions to cations, so they compare only between sites with like neighbours, and to about 0.03 electron. In our tests an imbalance of under 0.2 electron followed the gradient poorly. In a few test crystals an s electron was worth about −19 mm/s of shift, and a p electron +1."]}, "run_times": {"this_property": ["r²SCAN single point with electric field gradients (6 atoms, 4,200 k-points): 16 s on 16 vCPUs (AMD EPYC).", "r²SCAN single point with electric field gradients (6 atoms, 1,944 k-points): 36 s on 4 vCPUs (AMD EPYC).", "r²SCAN single point (6 atoms, 864 k-points): 28 s on 4 vCPUs (AMD EPYC).", "Together these used 8.5 vCPU-minutes."]}}